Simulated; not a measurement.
{"formula": "CuGaCr4Te8", "space_group": "F-43m", "property": "plasma frequency and Fermi velocity", "method": {"name": "r²SCAN+rVV10", "program": "The DFT code and BoltzTraP2 26.3.1", "known_error": "In our tests on 28 metals, its plasma frequencies missed the measured ones by 13% in the median and were mostly too high, most of all in the magnets Fe and FeSn, at 1.7 and 2.6 times the measured."}, "notes": ["BoltzTraP2 interpolated the bands from 72 irreducible k-points. The sums over the Fermi surface are at 300 K, without spin–orbit coupling. The plasma frequency is Drude's, unscreened. All electrons are taken to have one mean free path λ, which isn't calculated. Correlations that make electrons heavier are left out.", "These are the figures of the magnetic order that is given, and can change much with that order.", "The remaining notes are on the crystal's structure and ground state.", "r²SCAN+rVV10 can give a metal moments that are too large, or that the real one lacks, and can choose the wrong order."], "caution": "Some of these results are doubtful; see the notes after them.", "values": {"plasma_frequency_eV": 0.87, "rms_fermi_velocity_1e5_m_per_s": 2.91, "resistivity_times_mean_free_path_1e-16_ohm_m2": 221, "spin_polarisation_of_current_percent": -41}, "structure": {"cell": {"a": 11.297}, "sites": [["Cu", "4a", 0, 0, 0], ["Ga", "4c", 0.25, 0.25, 0.25], ["Cr", "16e", 0.6287, 0.6287, 0.6287], ["Te", "16e", 0.3849, 0.3849, 0.3849], ["Te", "16e", 0.8681, 0.8681, 0.8681]], "relaxed_in": "r²SCAN+rVV10", "starting_structure": "a calculated one, made by putting other elements into a structure from the Materials Project or the Crystallography Open Database and relaxing it with the learned potential PET-OMat"}, "ground_state": {"method": "r²SCAN+rVV10", "program": "dft", "energy_above_hull_meV_per_atom": 0, "magnetic_order": "ferromagnetic", "kind_of_order_is_decided_in_this_method": false}, "notes_on_the_results": {"notes": ["The mean plasma frequency is 0.47 eV for the majority spin and 0.73 eV for the minority spin, which add in squares. In these sums the two spins have 0.06 and 0.03 states per eV and atom, with root-mean-square velocities of 1.91 and 4.32 × 10⁵ m/s. With one relaxation time, the current's spin polarisation is 41%, in favour of the minority spin.", "In this method it has few carriers, whose number rests on a slight overlap of the bands, so these figures are only rough.", "The remaining notes are on the crystal's structure and ground state.", "The magnetic order is undecided, since the lowest states are too close to rank with confidence.", "Spin–orbit coupling takes the ground state's density of states at the Fermi level from 0.08 to 0.11 per eV per atom."]}, "run_times": {"this_property": ["r²SCAN+rVV10 single point with band energies, 5 runs (14 atoms, 432 k-points, spin-polarised): from 21 s (bands at 35 k-points) to 1.9 min (bands at 320 k-points) on 16 vCPUs (AMD EPYC), summing to 4.9 min.", "BoltzTraP2, band interpolation and Boltzmann transport, 3 runs (14 atoms, 10 bands): from 3 s (16 irreducible k-points) to 4 s (35 irreducible k-points) on 4 vCPUs (AMD EPYC), summing to 10 s.", "Together these used 79 vCPU-minutes."]}}